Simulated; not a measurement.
{"formula": "SrTe2F10", "space_group": "C2/c", "property": "refractive index and optical absorption", "method": {"name": "r²SCAN+rVV10 by independent particles, moved to HSE06's gap, without excitons, local fields, phonons or spin–orbit coupling", "program": "dft", "known_error": "In our tests on 54 crystals with direct gaps over 1.2 eV, it missed the refractive index measured below the gap by 3% on average, while Abbe numbers were about a quarter too high, and absorption near the edge was often only half the measured."}, "notes": ["Local fields would lower the index and the absorption most for light polarised perpendicular to its layers. In our tests on four layered semiconductors, that index less the one within the layers was 0.2 to 0.6 too high, so a large birefringence may be half the real one, and a small one many times too small or of the wrong sign. If p, d or f levels of Te form a band edge, spin–orbit coupling mixes them, which can shrink the spread between polarisations.", "The onsets rest on HSE06's gap, which is too narrow in such halides, and leave out excitons, which lower a real edge and so take back part of that error. In our tests on five, that gap lay from 1.5 eV under the measured edge of absorption to 0.3 above it.", "Coordinates of k are in the reciprocal axes of the conventional cell.", "The remaining notes are on the crystal's structure and ground state.", "The gap of a halide in r²SCAN+rVV10 is typically 25 to 35% too narrow, by our tests."], "caution": "Some of these results are doubtful; see the notes after them.", "structure": {"cell": {"a": 16.938, "b": 4.642, "c": 9.758, "beta": 110.91}, "sites": [["Sr", "4e", 0, 0.0509, 0.25], ["Te", "8f", 0.1578, 0.4648, 0.5598], ["F", "8f", 0.0587, 0.251, 0.5502], ["F", "8f", 0.0692, 0.4181, 0.8636], ["F", "8f", 0.1055, 0.2657, 0.1567], ["F", "8f", 0.1653, 0.1006, 0.4532], ["F", "8f", 0.2019, 0.2629, 0.7459]], "relaxed_in": "r²SCAN+rVV10", "starting_structure": "a calculated one from the Open Quantum Materials Database"}, "values": {"refractive_index_at_long_wavelengths": 1.64, "electronic_permittivity": 2.7, "refractive_index_at_589_nm": 1.66, "refractive_index_at_589_nm_by_polarisation": {"at 10° from a": 1.61, "along b": 1.67, "nearly perpendicular to the ab plane": 1.7}, "birefringence_at_long_wavelengths": 0.083, "birefringence_at_589_nm": 0.089, "abbe_number": 48, "onset_of_direct_absorption_at_1_per_μm_eV": 6.71, "onset_above_band_gap_eV": 0.15, "onset_of_direct_absorption_at_10_per_μm_eV": 6.78, "direct_absorption_at_589_nm_per_μm": 0, "efficiency_of_an_ideal_solar_cell_0.5_μm_thick_by_direct_absorption_percent": 0.0}, "ground_state": {"method": "r²SCAN+rVV10", "program": "dft", "energy_above_hull_meV_per_atom": 0, "magnetic_order": "none"}, "notes_on_the_results": {"notes": ["Every transition is moved up by 0.97 eV, which makes the least direct gap 6.71 eV, as in HSE06. The band gap in HSE06 is 6.56 eV, and without phonons nothing is absorbed between the two.", "The transition across r²SCAN+rVV10's least direct gap, at a point near k = (0.69, 0.35, −0.07), is allowed: its Kane energy 2|p|²/m is 1.11 eV, as a mean over polarisations.", "Some polarisation reaches 1 per μm at 6.71 eV, and at 6.80 eV all of them do, a spread of 0.09 eV. The first polarisation lies along b and the last at 28° from a, 90° apart.", "Up to 14 eV, the mean ε₂, smoothed, has 5 peaks, of which the lowest in energy and the most prominent are 3.7 at 7.3 eV, 2.3 at 8.8 eV, 2.4 at 10.4 eV and 2.0 at 13.2 eV.", "Spin–orbit coupling, which is left out, narrows the least direct gap by 0.11 eV, and may move the onsets by as much."]}, "run_times": {"this_property": ["HSE06 single point with band energies (26 atoms, 16 k-points, bands at 7 k-points): 50 s on 16 vCPUs (AMD EPYC).", "r²SCAN+rVV10 single point with independent-particle optics, 2 runs (26 atoms, 60 k-points): 22 s (1 k-point for the optics, 64 empty bands) and 3.9 min (93 empty bands) on 16 vCPUs (AMD EPYC).", "Together these used 81 vCPU-minutes."]}}